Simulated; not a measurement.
{"formula": "C10H10F2O6", "space_group": "P-1", "property": "relaxed structure and formation energy", "method": {"name": "r²SCAN+rVV10", "program": "dft", "known_error": "On molecular and organic crystals with hydrogen in our tests, none with a Hubbard U, it put 14 formation energies 0.1 eV per atom below their measured enthalpies, and made volumes 5% too small, on average. Its competing phases and elements may have used any of our builds. Put on one zero, their energies agreed within 0.13 meV per atom in nine of ten, but about one magnetic run in fifty ended in another state."}, "notes": ["The hull is built from a list of measured and predicted phases of these elements, in the same method. Most of those were relaxed by a learned potential and then loosely by DFT, which in a few left the potential's cell as it was.", "The formation energy leaves out zero-point energy, which matters with so much hydrogen.", "The cohesive energy is relative to free atoms, and not to free molecules.", "An organic compound can lie far above the hull and still keep, since its bonds change only over high barriers.", "The groups are judged by their atoms' distances, and leave out bonds to metals.", "A label such as C1 counts that element's sites, in the structure's order.", "The formation energy is relative to graphite, H₂ molecules, O₂ molecules and F₂ molecules.", "Our list of phases has no other structure of this formula, so none was compared.", "In a crystal of molecules, the gap in r²SCAN+rVV10 was typically 35 to 45% narrower than by G₀W₀ in our tests."], "structure": {"cell": {"a": 7.257, "b": 7.378, "c": 9.942, "alpha": 76.73, "beta": 77.93, "gamma": 87.95}, "sites": [["C", "2i", 0.0602, 0.3359, 0.2465], ["C", "2i", 0.0659, 0.986, 0.7409], ["C", "2i", 0.1149, 0.7807, 0.7446], ["C", "2i", 0.1811, 0.0832, 0.8111], ["C", "2i", 0.1844, 0.5782, 0.3229], ["C", "2i", 0.2139, 0.6927, 0.8657], ["C", "2i", 0.2324, 0.9534, 0.5248], ["C", "2i", 0.3276, 0.4849, 0.4049], ["C", "2i", 0.3234, 0.0042, 0.8675], ["C", "2i", 0.3819, 0.8069, 0.8705], ["H", "2i", 0.0852, -0.0033, 0.2257], ["H", "2i", 0.1131, 0.688, 0.3696], ["H", "2i", 0.1464, 0.2276, 0.8103], ["H", "2i", 0.2461, 0.6312, 0.2115], ["H", "2i", 0.2646, 0.4382, 0.5167], ["H", "2i", 0.3922, 0.3671, 0.3648], ["H", "2i", 0.4067, 0.0833, 0.9136], ["H", "2i", 0.4378, 0.5873, 0.3939], ["H", "2i", 0.4327, 0.3312, 0.0344], ["H", "2i", 0.492, 0.8039, 0.7772], ["O", "2i", 0.0285, 0.4508, 0.3319], ["O", "2i", 0.1132, 0.066, 0.5881], ["O", "2i", 0.205, 0.3205, 0.1645], ["O", "2i", 0.2487, 0.7887, 0.6155], ["O", "2i", 0.3129, 0.9902, 0.4037], ["O", "2i", 0.4474, 0.7256, 0.9946], ["F", "2i", 0.0856, 0.6742, 0.9894], ["F", "2i", 0.2688, 0.5174, 0.853]], "relaxed_in": "r²SCAN+rVV10", "before_relaxation": {"source": "a measured one from the Crystallography Open Database", "space_group": "P-1", "cell": {"a": 7.366, "b": 7.508, "c": 10.138, "alpha": 77.06, "beta": 78.38, "gamma": 89.45}, "sites": [["C", "2i", 0.0599, 0.3348, 0.2449], ["C", "2i", 0.0708, 0.9825, 0.7415], ["C", "2i", 0.1152, 0.7812, 0.7454], ["C", "2i", 0.1885, 0.0791, 0.8094], ["C", "2i", 0.1879, 0.577, 0.3166], ["C", "2i", 0.2149, 0.6974, 0.862], ["C", "2i", 0.2295, 0.9518, 0.5294], ["C", "2i", 0.3217, 0.4883, 0.4024], ["C", "2i", 0.3281, 0.0035, 0.8622], ["C", "2i", 0.3826, 0.8109, 0.8641], ["H", "2i", 0.0637, 0.0057, 0.2202], ["H", "2i", 0.1399, 0.6869, 0.3487], ["H", "2i", 0.1614, 0.2015, 0.8149], ["H", "2i", 0.2535, 0.6168, 0.219], ["H", "2i", 0.2567, 0.4471, 0.4989], ["H", "2i", 0.3742, 0.3831, 0.3678], ["H", "2i", 0.3981, 0.0758, 0.9014], ["H", "2i", 0.4216, 0.5767, 0.3967], ["H", "2i", 0.4484, 0.3148, 0.0367], ["H", "2i", 0.4812, 0.8087, 0.7808], ["O", "2i", 0.0312, 0.4511, 0.3255], ["O", "2i", 0.1151, 0.061, 0.5927], ["O", "2i", 0.2016, 0.3168, 0.1671], ["O", "2i", 0.2443, 0.7901, 0.6175], ["O", "2i", 0.3072, 0.9887, 0.4118], ["O", "2i", 0.4502, 0.7339, 0.9851], ["F", "2i", 0.0909, 0.6792, 0.9835], ["F", "2i", 0.2639, 0.5258, 0.8509]]}}, "values": {"formation_energy_eV_per_atom": -0.597, "energy_above_hull_meV_per_atom": 267, "cohesive_energy_eV_per_atom": 4.86, "band_gap_eV": 4.88, "gap_is_direct": false, "least_direct_gap_eV": 4.95, "density_g_per_cm3": 1.73, "volume_Å3_per_atom": 9.05, "magnetic_order": "none", "covalent_groups_of_non_metals_per_formula_unit": {"C10H10F2O6": 1}, "dimensions_of_bonding": 0, "is_polar": false, "nearest_neighbours_Å": {"H–O": 0.97, "C–H": 1.08, "C–O": 1.2, "C–F": 1.36}, "neighbours": {"C1": "2 O at 1.21 and 1.31 Å (127° apart) and 1 C at 1.54 Å", "C2 and C10": "1 H at 1.09 Å, 1 O at 1.41 to 1.47 Å and 2 C at 1.49 to 1.54 Å", "C3": "1 O at 1.43 Å and 3 C at 1.54 Å", "C4": "1 H at 1.08 Å and 2 C at 1.33 and 1.49 Å (C–C–C 124°)", "C5": "2 H at 1.09 Å (111° apart), 1 O at 1.47 Å and 1 C at 1.50 Å (O–C–C 112°)", "C6": "2 F at 1.36 and 1.37 Å (107° apart) and 2 C at 1.52 and 1.54 Å", "C7": "3 O (1 at 1.20, 1 at 1.34 and 1 at 1.35 Å)", "C8": "3 H at 1.09 Å and 1 C at 1.50 Å", "C9": "1 H at 1.09 Å and 2 C at 1.33 and 1.50 Å (C–C–C 124°)", "H1, H2, H3, H4, H5, H6, H7, H8 and H10": "1 C at 1.08 to 1.09 Å", "H9": "1 O at 0.97 Å, facing 1 O at 1.86 Å (O–H···O 148°)", "O1": "2 C at 1.31 and 1.47 Å (116° apart)", "O2 and O4": "2 C at 1.34 to 1.47 Å (109° apart)", "O3 and O5": "1 C at 1.20 to 1.21 Å", "O6": "1 H at 0.97 Å and 1 C at 1.41 Å", "F1 and F2": "1 C at 1.36 to 1.37 Å"}, "lowest_mixture_of_other_formulas": [{"formula": "(H3O)F", "space_group": "Pnma", "share_of_atoms": 0.357, "formation_energy_eV_per_atom": -1.363, "structure_is_from": "the Materials Project"}, {"formula": "C", "share_of_atoms": 0.321}, {"formula": "H2O", "space_group": "R-3", "share_of_atoms": 0.214, "formation_energy_eV_per_atom": -1.067, "structure_is_from": "the Materials Project"}, {"formula": "CO2", "space_group": "Pa-3", "share_of_atoms": 0.107, "formation_energy_eV_per_atom": -1.384, "structure_is_from": "the Materials Project"}], "energy_above_that_mixture_meV_per_atom": 267}, "measured": ["Measured at 150 K: a = 7.366 Å, b = 7.508 Å, c = 10.138 Å, α = 77.06°, β = 78.38° and γ = 89.45° (Arany et al., Organic & biomolecular chemistry, 2004; COD 7150338). The relaxed volume is 5.3% smaller. In the measured cell, the relaxed fractional coordinates put every atom but H within 0.11 Å of its measured place, and every H within 0.26 Å. A measured place of H is often rough, above all where it was found with X-rays, which hardly see H and put it too near the atom that it is bonded to."], "notes_on_the_results": {"notes": ["DFT reaches this structure both by itself and after a learned potential has taken the relaxation's first steps. No distortion of lower symmetry was looked for, except any that an order of spins or orbitals brings, so the crystal may be unstable against one.", "Its volume ends 5% smaller than in the measured structure from which it began. The calculation leaves out thermal and zero-point expansion.", "The strongest bonds, judged by their lengths, form separate C₁₀H₁₀O₆F₂ groups, and the shortest contact between those is H–O at 1.86 Å. Between atoms other than H it is O–O at 2.74 Å.", "No moments survive from a start with parallel spins.", "The band gap is indirect, from a point near k = (0.14, 0.19, −0.04) to the zone-boundary point k = (0.5, −0.5, 0). The least direct gap lies at a point near k = (0.28, 0.12, 0.24). Here k is in the reciprocal axes of the conventional cell."]}, "run_times": {"relaxation_and_ground_state": ["The learned potential PET-MAD, first guess at the structure, which DFT may not use (56 atoms): 18 s on 4 vCPUs (Intel Xeon).", "r²SCAN+rVV10 single point, 2 runs (56 atoms, 18 k-points, spin-polarised): 13 to 16 s each on 16 vCPUs (Intel Xeon).", "r²SCAN+rVV10 relaxation, 4 runs (56 atoms): from 17 s (18 k-points, 8 steps) to 41 s (18 k-points, 13 steps) on 16 vCPUs, summing to 1.8 min.", "r²SCAN+rVV10 single point with band energies, 3 runs (56 atoms, 24 k-points): from 12 s (bands at 15 k-points) to 54 s (bands at 107 k-points) on 16 vCPUs (Intel Xeon), summing to 1.7 min.", "Together these used 64 vCPU-minutes."]}}